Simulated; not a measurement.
{"property": "core-level binding energies and their shifts (XPS)", "surface": "bare β-Ga₂O₃(010)", "species": "TaCl5 (tantalum pentachloride), after a reaction on the surface. It is split into Cl4Ta (bonded to the surface's Ga and O) and Cl (bonded to the surface's Ga). Within the adsorbate 1 Ta–Cl bond opened. Within the slab 3 Ga–O bonds opened and 1 Ga–O bond formed.", "structure_from": "r²SCAN+rVV10 in our DFT code relaxed it, after a search with a learned potential. That search was for the whole adsorbate and met this product on the way, so other products may lie lower, and the barrier to it wasn't calculated. In that functional it lies at -5.18 eV from the clean slab and the free adsorbate.", "series": ["Core levels of the products of the adsorption of compounds of Ta on bare β-Ga₂O₃(010), changing the ligands", "Core levels of the products of the adsorption of the compounds MCl5 on bare β-Ga₂O₃(010), changing the central atom M", "Core levels of the products of the adsorption of TaCl5 on bare oxides, changing the oxide", "Core levels of the products of the adsorption of TaCl5 on β-Ga₂O₃(010), changing how the surface is ended"], "slab": "The slab was cut from the bulk crystal, with 6 planes, of which the lowest 2 are held. Its back is bare and relaxed. Here its cell has 48 Ga, 72 O, Ta and 5 Cl in all, on 1.37 nm², which makes 0.73 of the added species per nm². The clean face is metastable, as a rearranged form of a slab of 120 atoms lies about 1.2 eV lower in r²SCAN+rVV10.", "definition": "A binding energy is the energy that takes one electron out of that atom's core shell, with the other electrons relaxed and the nuclei held, as in the main line of an X-ray photoelectron spectrum (XPS). It counts from the clean face's vacuum level, with the substrate's own lines held where they are on the clean face, as spectra are aligned in practice. A measured spectrum counts from the sample's Fermi level, and so lies several eV lower, so it's the distances between the lines here, the substrate's included, that compare with one. A shift is this line less the other, so that a positive one is a higher binding energy. Its initial-state part is the change in the depth of the shell's Kohn–Sham level without a hole, and its final-state part is the rest, which is negative where the hole is better screened. Satellites, multiplets and vibrations are left out.", "method": "Plane-wave PAW DFT in VASP 6.6.1, in r²SCAN, HSE06 and PBEsol, all on that one structure, with a cutoff of 450 eV, real-space projectors, Gaussian smearing of 0.05 eV, the Γ point, and the Coulomb kernel cut off across the vacuum. The PAW files are Ga_d, O, Ta_pv and Cl_GW. Each energy is the difference of two self-consistent total energies, with and without the hole (ΔSCF). The hole is spherical and has no spin, and the rest of the core is frozen. The runs have no spin. The electron leaves the slab. Our own classical correction turns the thin slab, with a hole in every cell, into a thick solid with one hole. It treats the hole as a charge in a layered dielectric (after Komsa and Pasquarello, Phys. Rev. Lett. 110, 095505, 2013), whose permittivity is the slab's own answer to a field in r²SCAN. With a hole the bands' fillings are held, with few or no empty bands, so VASP's warnings of too few bands and of their order are expected. The energy is minimised until a step gains under 3 meV, or for at most 16 steps (twice, if those still gain over 30), in PBEsol from the ground state's orbitals, and then in each other functional from the last one's. That aims at the state which grows out of the ground state, though where the hole pulls an empty level down, electrons can drift into it. Charges are Bader's, from critic2, and count the hole's own. They're only a rough guide to a shift, since a hole makes its atom's basin swell, and the border between two atoms of one element moves easily. So a species' gain of Bader electrons overstates what the hole draws from the slab, most of all where its atom is bonded to the surface. A bond here is a distance within about 0.4 Å of the sum of two covalent radii.", "scale": "The calculation gives only differences, so each functional is made to match one measured line of each element, which no shift depends on: Ta 4f7/2 at 21.6 eV from the Fermi level in tantalum (as given by the X-Ray Data Booklet), with HSE06 made to match r²SCAN on TaCl5 gas instead; Cl 2p3/2 at 207.39 eV in HCl gas (as given by Beach, 1985); Ga 2p3/2 at 1116.4 eV from the Fermi level in gallium (as given by the X-Ray Data Booklet), with HSE06 made to match r²SCAN on GaMe3 gas instead; O 1s at 539.9 eV in H2O gas (as given by Ozaki et al., 2016). ", "known_errors": "Our lab check was on OH, water and small molecules on oxides, half of them on TiO₂. r²SCAN missed 14 measured shifts between two lines of one element in one sample by 0.30 eV on average, or 11% of their mean size (HSE06 by 0.31 eV and PBEsol by 0.29 eV), and by 1.1 at most, and had the right sign in 14 of the 14 of 0.2 eV or more. It missed 4 distances between lines of unlike elements by 0.34 eV on average, or 0.16% (HSE06 by 0.26 eV and PBEsol by 0.53 eV), and by 0.5 at most. That met our own marks. It had no case like this one, with such a species on this sort of substrate, so these values' errors may be larger. A transition metal's own line in a compound is less sure: r²SCAN missed 6 measured shifts of Ti, Cr, Fe and Co between gases by 0.45 eV on average, or 18% (HSE06 by 0.30 eV). The scale of Ta and Ga is set in a metallic crystal, and carries over to other materials less well. On such scales r²SCAN's binding energies of gases were off from measurements by -0.1 to +0.1 eV for Sn, -1.2 to -0.3 eV for Ti, -1.1 to -0.3 eV for Cr, +0.3 to +0.4 eV for Fe and +0.2 to +0.9 eV for Co (at most 0.3%), and no other element was tested. A distance between such a line and another element's has that error too, and shifts between like compounds should be surer. On the molecules by which we chose the PAW files, r²SCAN's shifts differed on average from those of all-electron PySCF, whose whole core relaxes, by 0.19 eV for Ta (6%; 3 molecules; 0.07 eV in the final-state part alone), 0.09 eV for Cl (3%; 7 molecules; 0.03 eV in the final-state part alone), 0.04 eV for Ga (2%; 4 molecules; 0.29 eV in the final-state part alone) and 0.03 eV for O (2%; 8 molecules; 0.05 eV in the final-state part alone). In tests on a few insulators and semiconductors, a line moved by 0.03 eV on average and 0.16 at most with the holes twice as far apart, at the same coverage (21 holes, in PBEsol); by 0.03 eV on average and 0.10 at most with a thicker slab (9 holes, in PBEsol); by 0.01 eV on average and 0.08 at most with a finer k-mesh (15 holes, in PBEsol); by 0.03 eV on average and 0.13 at most with a cutoff of 600 eV and exact projectors (9 holes, in r²SCAN). Between our thin slabs of one compound, the distance of the substrate's own lines from each other varies by up to about 0.4 eV (0.7 in SrTiO₃). No shift of a surface species from a free molecule was checked against measurements, and such a one also has the error of the face's vacuum level. The lines are for this coverage, and include the field of the species in the other cells. In three PBEsol tests outside metals, a quarter of the coverage moved a line by 0.14 to 0.37 eV, or 14 to 27% of the species' change to the vacuum level. A line also depends on its structure: bonds 0.02 Å shorter moved one molecule's Hf 4f by 0.22 eV.", "substrate": {"about": "Its own lines are of a hole on one atom near the clean slab's middle, which is only 4 Å under its outermost atoms, moved by their initial-state shifts to the mean of that element's atoms there.", "binding_energy_eV": {"Ga 2p3/2": {"r²SCAN": 1123.11, "HSE06": 1123.21, "PBEsol": 1122.89}, "O 1s": {"r²SCAN": 536.34, "HSE06": 536.29, "PBEsol": 536.42}}, "standard_deviation_of_those_atoms'_levels_in_r²SCAN_eV": {"Ga": 0.11, "O": 0.21}, "electronic_permittivity_in_the_slab's_middle_in_r²SCAN": 3.9, "change_of_the_vacuum_level_from_the_clean_face's_in_r²SCAN_eV": 0.21}, "lines": [{"line": "Ta 4f7/2", "atom": "Ta1", "which_is": "Ta in Cl4Ta, bonded to 4 Cl, and to 2 O of the surface", "atoms_like_it_with_itself": 1, "bond_lengths_ang": {"Cl": [2.34, 2.4, 2.49, 2.71], "surface O": [1.83, 1.85]}, "height_over_the_clean_face's_outermost_heavy_atom_ang": 1.6, "doubt": "Its energy was slow to settle, probably as electrons drifted into a level that the hole pulls down. So every functional's value may include some or all of that transfer, and a measured line may be split, or lie higher. ", "binding_energy_eV": {"r²SCAN": 32.47, "HSE06": 32.54, "PBEsol": 31.84}, "shifts": [{"from": "free TaCl5's Ta bonded to 5 Cl", "eV": {"r²SCAN": -1.38, "HSE06": -1.31, "PBEsol": -1.41}, "initial-state_part_in_r²SCAN_eV": -0.28, "final-state_part_in_r²SCAN_eV": -1.1}], "in_r²SCAN": {"bader_charge_without_and_with_the_hole_e": [2.67, 2.45], "species'_gain_of_bader_electrons_with_the_hole": 0.64, "correction_for_the_hole's_images_already_included_eV": 2.42}}, {"line": "Cl 2p3/2", "atom": "Cl2", "which_is": "Cl, bonded to 2 Ga of the surface", "atoms_like_it_with_itself": 1, "bond_lengths_ang": {"surface Ga": [2.29, 2.34]}, "height_over_the_clean_face's_outermost_heavy_atom_ang": 1.6, "binding_energy_eV": {"r²SCAN": 205.52, "HSE06": 205.53, "PBEsol": 205.49}, "shifts": [{"from": "free TaCl5's Cl bonded to Ta (the mean of 5 such atoms, at 205.97 eV in r²SCAN, which lie from 205.54 to 206.26)", "eV": {"r²SCAN": -0.45, "HSE06": -0.47, "PBEsol": -0.48}, "initial-state_part_in_r²SCAN_eV": 0.49, "final-state_part_in_r²SCAN_eV": -0.94}], "in_r²SCAN": {"bader_charge_without_and_with_the_hole_e": [-0.55, 0.1], "species'_gain_of_bader_electrons_with_the_hole": 0.27, "correction_for_the_hole's_images_already_included_eV": 2.36}}, {"line": "Cl 2p3/2", "atom": "Cl3", "which_is": "Cl in Cl4Ta, bonded to Ta, and to Ga of the surface", "atoms_like_it_with_itself": 1, "bond_lengths_ang": {"Ta": [2.71], "surface Ga": [2.26]}, "height_over_the_clean_face's_outermost_heavy_atom_ang": 2.1, "binding_energy_eV": {"r²SCAN": 204.92, "HSE06": 204.95, "PBEsol": 204.92}, "shifts": [{"from": "free TaCl5's Cl bonded to Ta (the mean of 5 such atoms, at 205.97 eV in r²SCAN, which lie from 205.54 to 206.26)", "eV": {"r²SCAN": -1.05, "HSE06": -1.05, "PBEsol": -1.04}, "initial-state_part_in_r²SCAN_eV": -0.12, "final-state_part_in_r²SCAN_eV": -0.93}], "in_r²SCAN": {"bader_charge_without_and_with_the_hole_e": [-0.59, 0.07], "species'_gain_of_bader_electrons_with_the_hole": 0.31, "correction_for_the_hole's_images_already_included_eV": 2.44}}, {"line": "Cl 2p3/2", "atom": "Cl4", "which_is": "Cl in Cl4Ta, bonded to Ta, and to Ga of the surface", "atoms_like_it_with_itself": 2, "bond_lengths_ang": {"Ta": [2.4], "surface Ga": [2.36]}, "height_over_the_clean_face's_outermost_heavy_atom_ang": 2.0, "binding_energy_eV": {"r²SCAN": 205.51, "HSE06": 205.56, "PBEsol": 205.47}, "shifts": [{"from": "free TaCl5's Cl bonded to Ta (the mean of 5 such atoms, at 205.97 eV in r²SCAN, which lie from 205.54 to 206.26)", "eV": {"r²SCAN": -0.46, "HSE06": -0.44, "PBEsol": -0.49}, "initial-state_part_in_r²SCAN_eV": 0.58, "final-state_part_in_r²SCAN_eV": -1.04}], "in_r²SCAN": {"bader_charge_without_and_with_the_hole_e": [-0.55, 0.07], "species'_gain_of_bader_electrons_with_the_hole": 0.28, "correction_for_the_hole's_images_already_included_eV": 2.43}}, {"line": "Cl 2p3/2", "atom": "Cl5", "which_is": "Cl in Cl4Ta, bonded to Ta", "atoms_like_it_with_itself": 1, "bond_lengths_ang": {"Ta": [2.34]}, "height_over_the_clean_face's_outermost_heavy_atom_ang": 3.9, "binding_energy_eV": {"r²SCAN": 204.43, "HSE06": 204.48, "PBEsol": 204.45}, "shifts": [{"from": "free TaCl5's Cl bonded to Ta (the mean of 5 such atoms, at 205.97 eV in r²SCAN, which lie from 205.54 to 206.26)", "eV": {"r²SCAN": -1.54, "HSE06": -1.52, "PBEsol": -1.52}, "initial-state_part_in_r²SCAN_eV": -0.57, "final-state_part_in_r²SCAN_eV": -0.97}], "in_r²SCAN": {"bader_charge_without_and_with_the_hole_e": [-0.56, 0.1], "species'_gain_of_bader_electrons_with_the_hole": 0.36, "correction_for_the_hole's_images_already_included_eV": 2.63}}, {"line": "Ga 2p3/2", "atom": "Ga6", "which_is": "surface Ga bonded to 3 O, and to Cl of the species", "atoms_like_it_with_itself": 5, "bond_lengths_ang": {"O": [1.77, 1.88, 1.91], "species Cl": [2.26]}, "height_over_the_clean_face's_outermost_heavy_atom_ang": -0.3, "binding_energy_eV": {"r²SCAN": 1123.37, "HSE06": 1123.48, "PBEsol": 1123.14}, "shifts": [{"from": "the substrate's own line", "eV": {"r²SCAN": 0.27, "HSE06": 0.26, "PBEsol": 0.24}, "initial-state_part_in_r²SCAN_eV": 0.43, "final-state_part_in_r²SCAN_eV": -0.16}], "in_r²SCAN": {"bader_charge_without_and_with_the_hole_e": [1.82, 2.16], "range_of_the_like_atoms'_initial-state_shifts_from_this_one_eV": [-0.26, 0.59], "correction_for_the_hole's_images_already_included_eV": 2.26}}, {"line": "O 1s", "atom": "O7", "which_is": "surface O bonded to Ga, and to Ta of the species", "atoms_like_it_with_itself": 1, "bond_lengths_ang": {"Ga": [1.87], "species Ta": [1.85]}, "height_over_the_clean_face's_outermost_heavy_atom_ang": 0.0, "binding_energy_eV": {"r²SCAN": 536.52, "HSE06": 536.52, "PBEsol": 536.6}, "shifts": [{"from": "the substrate's own line", "eV": {"r²SCAN": 0.18, "HSE06": 0.22, "PBEsol": 0.18}, "initial-state_part_in_r²SCAN_eV": 0.57, "final-state_part_in_r²SCAN_eV": -0.39}], "in_r²SCAN": {"bader_charge_without_and_with_the_hole_e": [-1.16, -0.74], "correction_for_the_hole's_images_already_included_eV": 2.37}}, {"line": "O 1s", "atom": "O8", "which_is": "surface O bonded to Ga, and to Ta of the species", "atoms_like_it_with_itself": 1, "bond_lengths_ang": {"Ga": [1.86], "species Ta": [1.83]}, "height_over_the_clean_face's_outermost_heavy_atom_ang": 1.0, "binding_energy_eV": {"r²SCAN": 537.26, "HSE06": 537.25, "PBEsol": 537.27}, "shifts": [{"from": "the substrate's own line", "eV": {"r²SCAN": 0.92, "HSE06": 0.96, "PBEsol": 0.85}, "initial-state_part_in_r²SCAN_eV": 1.19, "final-state_part_in_r²SCAN_eV": -0.27}], "in_r²SCAN": {"bader_charge_without_and_with_the_hole_e": [-1.14, -0.7], "correction_for_the_hole's_images_already_included_eV": 2.39}}, {"line": "Ga 2p3/2", "atom": "Ga9", "which_is": "surface Ga bonded to 5 O", "atoms_like_it_with_itself": 1, "bond_lengths_ang": {"O": [1.87, 1.89, 1.93, 1.94, 2.04]}, "height_over_the_clean_face's_outermost_heavy_atom_ang": -1.7, "binding_energy_eV": {"r²SCAN": 1123.53, "HSE06": 1123.66, "PBEsol": 1123.29}, "shifts": [{"from": "the substrate's own line", "eV": {"r²SCAN": 0.42, "HSE06": 0.44, "PBEsol": 0.4}, "initial-state_part_in_r²SCAN_eV": 0.51, "final-state_part_in_r²SCAN_eV": -0.09}], "in_r²SCAN": {"bader_charge_without_and_with_the_hole_e": [1.96, 2.35], "correction_for_the_hole's_images_already_included_eV": 2.19}}, {"line": "O 1s", "atom": "O10", "which_is": "surface O bonded to 3 Ga", "atoms_like_it_with_itself": 1, "bond_lengths_ang": {"Ga": [1.81, 1.95, 2.05]}, "height_over_the_clean_face's_outermost_heavy_atom_ang": 0.1, "binding_energy_eV": {"r²SCAN": 536.38, "HSE06": 536.36, "PBEsol": 536.47}, "shifts": [{"from": "the substrate's own line", "eV": {"r²SCAN": 0.04, "HSE06": 0.07, "PBEsol": 0.05}, "initial-state_part_in_r²SCAN_eV": 0.18, "final-state_part_in_r²SCAN_eV": -0.14}], "in_r²SCAN": {"bader_charge_without_and_with_the_hole_e": [-1.25, -0.77], "correction_for_the_hole's_images_already_included_eV": 2.25}}], "agreement_of_the_functionals": {"shifts_whose_sign_they_agree_on": 9, "shifts_whose_sign_they_disagree_on": 0, "other_shifts_within_0.1_eV_of_zero_in_one_or_more": 1, "their_mean_span": "0.05 eV, or 7% of the shifts' mean size"}, "clean_face's_top_atoms'_binding_energies_in_r²SCAN_eV": ["O bonded to 2 Ga, 0.0 Å deep: 535.48", "Ga bonded to 3 O, 0.4 Å deep: 1123.61", "O bonded to 3 Ga, 0.0 Å deep: 536.66", "Ga bonded to 4 O, 0.4 Å deep: 1123.31", "Ga bonded to 6 O, 1.5 Å deep: 1123.10", "O bonded to 4 Ga, 1.7 Å deep: 536.50", "Ga bonded to 4 O, 1.5 Å deep: 1122.93", "O bonded to 3 Ga, 1.7 Å deep: 536.18"], "structure": {"about": "In Å, with z along the outward normal. The atoms with lines are numbered, and the rest of the species and the slab's nearest atoms follow.", "cell_ang": [[11.595, 0.0, 0.0], [-2.913, 11.854, 0.0], [0.0, 0.0, 22.0]], "atoms": ["Ta1 0.00 0.00 0.00", "Cl2 4.51 1.63 -0.01", "Cl3 -2.49 0.94 0.49", "Cl4 0.37 2.35 0.32", "Cl5 0.24 -0.32 2.30", "Ga6 -1.40 -2.85 -1.94", "O7 -0.84 -0.10 -1.64", "O8 1.70 -0.14 -0.66", "Ga9 -0.09 -0.17 -3.35", "O10 7.41 2.91 -1.59", "Cl -0.95 -2.29 0.21", "O -1.45 -4.61 -1.70", "Ga 5.62 2.72 -1.75", "Ga 3.22 0.50 -1.53", "O -2.69 -2.40 -3.23", "O 1.26 -0.29 -4.68", "O -0.04 -2.19 -3.10", "O -1.37 -0.47 -4.76", "O 0.02 1.76 -3.24", "Ga -3.44 1.11 -1.55", "Ga 8.60 3.44 -3.17", "Ga 0.04 3.07 -1.91", "O -2.66 1.57 -3.20", "O -1.58 3.89 -1.74", "O 5.57 1.59 -3.23", "Ga 0.10 -0.30 -6.24", "Ga -1.48 -5.42 -3.28", "O 4.29 3.94 -1.79", "Ga -1.63 -2.44 -4.88", "O 1.55 3.97 -1.90", "O 4.43 -0.80 -1.75", "O 2.86 1.50 -3.04", "O 7.38 3.40 -4.69", "Ga 1.45 -3.37 -3.15", "Ga -4.31 -3.34 -3.12"]}, "run_times": ["the ground state of a slab in VASP, in PBEsol and then r²SCAN and then HSE06, with its answer to a field (126 atoms): 2,961 s on 16 vCPUs (AMD EPYC).", "a core hole of a slab in VASP, in PBEsol and then r²SCAN and then HSE06, 10 runs (126 atoms): 1,579 to 2,876 s each on 16 vCPUs (AMD EPYC, Intel Xeon)."]}